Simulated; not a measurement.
{"formula": "La3Ga2Sn3", "space_group": "Cmcm", "property": "surface energy and work function", "of": {"face": "(0 0 1)", "terminations": ["half a plane of Ga, with 2 La at 0.50 Å beneath it as cut", "half a plane of Ga, with LaSn3 at 2.06 Å beneath it as cut"]}, "method": {"name": "r²SCAN on a slab", "program": "dft", "known_error": "In our r²SCAN tests, work functions were 0.2 eV too low on average and up to 0.7 (37 faces of 16 crystals), and five elements' mean surface energies within 21% of measurement; compounds' are untested."}, "notes": ["The surface stress is rough: in our test on one face of a metal, it went from 0.8 to 1.9 N/m with the mesh and the thickness.", "The cut leaves half of one plane on each side, and a face that ends in a whole plane can have very different values.", "The slab's two sides differ, so its energy and stress are their means, and any pair of numbers is in the order of the terminations.", "The slab is bare and stoichiometric. A learned potential (PET-OMat) chose its cut and starting positions, from which r²SCAN relaxed it, with its middle held. A reconstruction may have been missed, and no other thickness was tried.", "The values leave out spin–orbit coupling."], "values": {"mean_surface_energy_J_per_m2": 1.13, "work_function_eV": [2.91, 3.98], "mean_tensile_surface_stress_averaged_over_directions_N_per_m": 0.8, "outer_atoms_move_out_from_slab_middle_A": [{"Ga": -0.11}, {"Ga": -0.3}]}, "structure": {"cell": {"a": 10.301, "b": 8.311, "c": 10.269}, "sites": [["La", "4c", 0, 0.1409, 0.25], ["La", "8e", 0.2964, 0, 0], ["Ga", "8f", 0, 0.192, 0.5492], ["Sn", "4c", 0, 0.5332, 0.25], ["Sn", "8g", 0.1966, 0.79, 0.25]], "relaxed_in": "r²SCAN", "starting_structure": "a guess, made by putting other elements into another crystal's structure, and relaxing or resizing it with learned potentials", "slab": {"atoms": 32, "thickness_A": 10.3, "surface_cell": {"a": 8.31, "b": 10.3, "gamma": 90.0}}}, "ground_state": {"method": "r²SCAN", "program": "dft", "energy_above_hull_meV_per_atom": 14, "magnetic_order": "none"}, "notes_on_the_results": {"notes": ["The cut breaks 14.0 La–Sn (3.27 to 3.52 Å), 9.3 La–Ga (3.10 to 3.48 Å) and 3.5 Ga–Sn (2.89 to 3.08 Å) bonds per nm², for the two new faces together.", "Another cut of this face gives 1.06 J/m², as the mean of its two sides."]}, "run_times": {"this_property": ["The learned potential PET-OMat, first guess at the structure, which DFT may not use (16 atoms): 11 s on 4 vCPUs (AMD EPYC).", "The learned potential PET-OMat, screening and relaxations of candidate slabs, 3 runs (at most 112 atoms): from 28 s (1 face) to 4.1 min (14 faces) on 16 vCPUs, summing to 5.7 min.", "r²SCAN relaxation in a fixed cell, 6 runs (cell with vacuum): from 21 s (16 atoms, 36 k-points, 6 steps) to 2.4 min (32 atoms, 18 k-points, 6 steps) on 16 vCPUs, summing to 8.2 min.", "r²SCAN single point, 10 runs: from 18 s (16 atoms, 81 k-points, cell with vacuum) to 2.4 min (32 atoms, 42 k-points, cell with vacuum) on 16 vCPUs, summing to 12 min.", "Together these used 6.8 vCPU-hours.", "These runs were for 6 cuts of its faces together."]}}